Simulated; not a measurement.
{"formula": "ThCu2Si2", "space_group": "I4/mmm", "property": "plasma frequency and Fermi velocity", "method": {"name": "r²SCAN", "program": "The DFT code and BoltzTraP2 26.3.1", "known_error": "In our tests on 28 metals, its plasma frequencies missed the measured ones by 13% in the median and were mostly too high, most of all in the magnets Fe and FeSn, at 1.7 and 2.6 times the measured."}, "notes": ["BoltzTraP2 interpolated the bands from 1590 irreducible k-points. The sums over the Fermi surface are at 300 K, without spin–orbit coupling. The plasma frequency is Drude's, unscreened. All electrons are taken to have one mean free path λ, which isn't calculated. Correlations that make electrons heavier are left out."], "caution": "The crystal's structure or ground state is in some doubt; see the notes after the results.", "structure": {"cell": {"a": 4.118, "c": 9.747}, "sites": [["Th", "2a", 0, 0, 0], ["Cu", "4d", 0, 0.5, 0.25], ["Si", "4e", 0, 0, 0.3773]], "relaxed_in": "r²SCAN", "starting_structure": "a calculated one from the Materials Project"}, "values": {"plasma_frequency_eV": 3.68, "rms_fermi_velocity_1e5_m_per_s": 5.66, "resistivity_times_mean_free_path_1e-16_ohm_m2": 22.1, "lowest_plasma_frequency_eV": 3.02, "highest_plasma_frequency_eV": 3.97, "resistivity_times_mean_free_path_along_best_axis_1e-16_ohm_m2": 19.9, "resistivity_times_mean_free_path_along_worst_axis_1e-16_ohm_m2": 28.4}, "ground_state": {"method": "r²SCAN", "program": "dft", "energy_above_hull_meV_per_atom": 0, "magnetic_order": "none"}, "notes_on_the_results": {"notes": ["The plasma frequency is 3.97 eV in the ab plane and 3.02 along c, with a root mean square of 3.68.", "The resistivity times λ is 19.9 × 10⁻¹⁶ Ω m² in the ab plane and 28.4 along c, with a harmonic mean of 22.1.", "The remaining notes are on the crystal's structure and ground state.", "Learned potentials relaxed some other structures of this formula and put them higher, and DFT didn't calculate them, so one may still be lower."]}, "run_times": {"this_property": ["r²SCAN single point with band energies, 5 runs (5 atoms, 512 k-points): from 9 s (bands at 89 k-points) to 13 s (bands at 320 k-points) on 4 vCPUs (AMD EPYC), summing to 59 s.", "r²SCAN single point with band energies, 2 runs (5 atoms, 512 k-points): 5 s (bands at 556 k-points) and 14 s (bands at 1,590 k-points) on 16 vCPUs (AMD EPYC).", "BoltzTraP2, band interpolation and Boltzmann transport, 4 runs (5 atoms, 3 bands): from 7 s (89 irreducible k-points) to 16 s (1,590 irreducible k-points) on 4 vCPUs (Intel Xeon), summing to 38 s.", "Together these used 12 vCPU-minutes."]}}